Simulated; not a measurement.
{"series": "Ions by the loss of Me from MMe(OMe)2, in the gas", "what_changes": "the central atom, M", "about": "These values are gathered from the members' own records, and the series may have further members that aren't given here. A pair of members is compared in the methods that have both. The methods disagree on it if two put it in opposite orders, each by more than any stated margin, and it's otherwise too close to tell if one is within that margin. Signs are counted likewise. A percentage is null where the mean size is within the margin. Agreement between methods doesn't show that they're right.", "quantities": [{"quantity": "the threshold at 0 K of dissociative attachment, with the electron on what is lost, in eV", "methods_and_checks": ["A threshold is the least energy that an electron has to bring for the parts at rest, with no barrier or resonance calculated, and a negative one means that the step gives out energy. Single points in PySCF, in a triple-zeta basis with diffuse functions (quadruple zeta for CCSD(T)), on ωB97X-D3(BJ) structures, with a shared spin–orbit shift and, unless the value is vertical, zero-point energy. A member may never have been made. Each ion has the lowest form that any start reached. Other isomers weren't searched for, and may lie lower. Thresholds of attachment aren't checked against measurements."], "members": [{"member": "e⁻ + BMe(OMe)2 → B(OMe)2 + CH3⁻", "ωB97M-V": 4.54, "PBE0-D3(BJ)": 4.44, "r²SCAN-D4": 4.3, "B2GP-PLYP-D3(BJ)": 4.45, "CCSD(T)": 4.45}, {"member": "e⁻ + AlMe(OMe)2 → Al(OMe)2 + CH3⁻", "ωB97M-V": 3.67, "PBE0-D3(BJ)": 3.53, "r²SCAN-D4": 3.44, "B2GP-PLYP-D3(BJ)": 3.56, "CCSD(T)": 3.55}, {"member": "e⁻ + GaMe(OMe)2 → Ga(OMe)2 + CH3⁻", "ωB97M-V": 3.21, "PBE0-D3(BJ)": 3.2, "r²SCAN-D4": 3.08, "B2GP-PLYP-D3(BJ)": 3.25, "CCSD(T)": 3.26}, {"member": "e⁻ + InMe(OMe)2 → In(OMe)2 + CH3⁻", "ωB97M-V": 2.6, "PBE0-D3(BJ)": 2.55, "r²SCAN-D4": 2.38, "B2GP-PLYP-D3(BJ)": 2.58, "CCSD(T)": 2.61}, {"member": "e⁻ + SiMe(OMe)2 → Si(OMe)2 + CH3⁻", "ωB97M-V": 1.5, "PBE0-D3(BJ)": 1.9, "r²SCAN-D4": 1.92, "B2GP-PLYP-D3(BJ)": 1.71, "CCSD(T)": 1.6}, {"member": "e⁻ + GeMe(OMe)2 → Ge(OMe)2 + CH3⁻", "ωB97M-V": 0.87, "PBE0-D3(BJ)": 1.12, "r²SCAN-D4": 1.09, "B2GP-PLYP-D3(BJ)": 0.97, "CCSD(T)": 0.9}, {"member": "e⁻ + SnMe(OMe)2 → Sn(OMe)2 + CH3⁻", "ωB97M-V": 0.73, "PBE0-D3(BJ)": 0.89, "r²SCAN-D4": 0.87, "B2GP-PLYP-D3(BJ)": 0.7, "CCSD(T)": 0.68}], "agreement": {"margin": 0.05, "all methods": {"on_each_member's_sign": {"agree": 7, "disagree": 0}, "on_each_pair's_order": {"agree": 21, "disagree": 0}}, "PBE0-D3(BJ) against ωB97M-V": {"on_each_member's_sign": {"agree": 7, "disagree": 0}, "on_each_pair's_order": {"agree": 21, "disagree": 0}, "mean_difference": 0.0729, "mean_absolute_difference_as_percent_of_the_mean_size": 6.5, "mean_absolute_difference_in_changes_between_members_as_percent_of_their_mean_size": 13.5}, "r²SCAN-D4 against ωB97M-V": {"on_each_member's_sign": {"agree": 7, "disagree": 0}, "on_each_pair's_order": {"agree": 21, "disagree": 0}, "mean_difference": -0.00571, "mean_absolute_difference_as_percent_of_the_mean_size": 9.3, "mean_absolute_difference_in_changes_between_members_as_percent_of_their_mean_size": 17.3}, "B2GP-PLYP-D3(BJ) against ωB97M-V": {"on_each_member's_sign": {"agree": 7, "disagree": 0}, "on_each_pair's_order": {"agree": 21, "disagree": 0}, "mean_difference": 0.0143, "mean_absolute_difference_as_percent_of_the_mean_size": 3.5, "mean_absolute_difference_in_changes_between_members_as_percent_of_their_mean_size": 7.5}, "CCSD(T) against ωB97M-V": {"on_each_member's_sign": {"agree": 7, "disagree": 0}, "on_each_pair's_order": {"agree": 21, "disagree": 0}, "mean_difference": -0.01, "mean_absolute_difference_as_percent_of_the_mean_size": 2.6, "mean_absolute_difference_in_changes_between_members_as_percent_of_their_mean_size": 5.4}}}, {"quantity": "the threshold at 0 K of dissociative ionisation, in eV", "methods_and_checks": ["A threshold is the least energy that an electron has to bring for the parts at rest, with no barrier or resonance calculated, and a negative one means that the step gives out energy. Single points in PySCF, in a triple-zeta basis with diffuse functions (quadruple zeta for CCSD(T)), on ωB97X-D3(BJ) structures, with a shared spin–orbit shift and, unless the value is vertical, zero-point energy. A member may never have been made. Each ion has the lowest form that any start reached. Other isomers weren't searched for, and may lie lower. The check that follows covers only the members that are marked as within it. On 16 measured thresholds of dissociative ionisation (of halomethanes, three hydrides and three carbonyls), ωB97M-V is off by a mean of 0.25 eV (2.1%), which passes the limit of 3% that was set beforehand, as do its trends."], "members": [{"member": "e⁻ + BMe(OMe)2 → B(OMe)2⁺ + CH3 + 2 e⁻", "ωB97M-V": 10.47, "PBE0-D3(BJ)": 10.48, "r²SCAN-D4": 10.36, "B2GP-PLYP-D3(BJ)": 10.33, "CCSD(T)": 10.54}, {"member": "e⁻ + AlMe(OMe)2 → Al(OMe)2⁺ + CH3 + 2 e⁻", "ωB97M-V": 10.43, "PBE0-D3(BJ)": 10.41, "r²SCAN-D4": 10.3, "B2GP-PLYP-D3(BJ)": 10.26, "CCSD(T)": 10.4}, {"member": "e⁻ + GaMe(OMe)2 → Ga(OMe)2⁺ + CH3 + 2 e⁻", "ωB97M-V": 10.66, "PBE0-D3(BJ)": 10.57, "r²SCAN-D4": 10.47, "B2GP-PLYP-D3(BJ)": 10.5, "CCSD(T)": 10.67}, {"member": "e⁻ + InMe(OMe)2 → In(OMe)2⁺ + CH3 + 2 e⁻", "ωB97M-V": 10.08, "PBE0-D3(BJ)": 9.93, "r²SCAN-D4": 9.76, "B2GP-PLYP-D3(BJ)": 9.91, "CCSD(T)": 10.06}, {"member": "e⁻ + SiMe(OMe)2 → Si(OMe)2⁺ + CH3 + 2 e⁻", "ωB97M-V": 10.15, "PBE0-D3(BJ)": 10.24, "r²SCAN-D4": 10.06, "B2GP-PLYP-D3(BJ)": 10.09, "CCSD(T)": 10.25}, {"member": "e⁻ + GeMe(OMe)2 → Ge(OMe)2⁺ (rearranged) + CH3 + 2 e⁻", "note": "Ge(OMe)2⁺ has 1 stretched or broken C–H bond (2.29 Å) and 1 new O–H contact at a bonding distance (0.98 Å). So this value isn't comparable with an intact ion's.", "ωB97M-V": 9.8, "PBE0-D3(BJ)": 9.85, "r²SCAN-D4": 9.78, "B2GP-PLYP-D3(BJ)": 9.83, "CCSD(T)": 9.97}, {"member": "e⁻ + SnMe(OMe)2 → Sn(OMe)2⁺ (rearranged) + CH3 + 2 e⁻", "note": "Sn(OMe)2⁺ has 1 stretched or broken C–H bond (2.16 Å) and 1 new O–H contact at a bonding distance (0.98 Å). So this value isn't comparable with an intact ion's.", "ωB97M-V": 9.13, "PBE0-D3(BJ)": 9.07, "r²SCAN-D4": 9.01, "B2GP-PLYP-D3(BJ)": 9.0, "CCSD(T)": 9.18}], "agreement": {"margin": 0.05, "all methods": {"on_each_member's_sign": {"agree": 7, "disagree": 0}, "on_each_pair's_order": {"agree": 19, "disagree": 0, "too_close_to_tell": 2}}, "PBE0-D3(BJ) against ωB97M-V": {"on_each_member's_sign": {"agree": 7, "disagree": 0}, "on_each_pair's_order": {"agree": 20, "disagree": 0, "too_close_to_tell": 1}, "mean_difference": -0.0243, "mean_absolute_difference_as_percent_of_the_mean_size": 0.7, "mean_absolute_difference_in_changes_between_members_as_percent_of_their_mean_size": 17.0}, "r²SCAN-D4 against ωB97M-V": {"on_each_member's_sign": {"agree": 7, "disagree": 0}, "on_each_pair's_order": {"agree": 19, "disagree": 0, "too_close_to_tell": 2}, "mean_difference": -0.14, "mean_absolute_difference_as_percent_of_the_mean_size": 1.4, "mean_absolute_difference_in_changes_between_members_as_percent_of_their_mean_size": 17.8}, "B2GP-PLYP-D3(BJ) against ωB97M-V": {"on_each_member's_sign": {"agree": 7, "disagree": 0}, "on_each_pair's_order": {"agree": 20, "disagree": 0, "too_close_to_tell": 1}, "mean_difference": -0.114, "mean_absolute_difference_as_percent_of_the_mean_size": 1.2, "mean_absolute_difference_in_changes_between_members_as_percent_of_their_mean_size": 13.5}, "CCSD(T) against ωB97M-V": {"on_each_member's_sign": {"agree": 7, "disagree": 0}, "on_each_pair's_order": {"agree": 20, "disagree": 0, "too_close_to_tell": 1}, "mean_difference": 0.05, "mean_absolute_difference_as_percent_of_the_mean_size": 0.6, "mean_absolute_difference_in_changes_between_members_as_percent_of_their_mean_size": 14.3}}}, {"quantity": "the threshold at 0 K of dissociative attachment, with the electron on what remains, in eV", "methods_and_checks": ["A threshold is the least energy that an electron has to bring for the parts at rest, with no barrier or resonance calculated, and a negative one means that the step gives out energy. Single points in PySCF, in a triple-zeta basis with diffuse functions (quadruple zeta for CCSD(T)), on ωB97X-D3(BJ) structures, with a shared spin–orbit shift and, unless the value is vertical, zero-point energy. A member may never have been made. Each ion has the lowest form that any start reached. Other isomers weren't searched for, and may lie lower. Thresholds of attachment aren't checked against measurements."], "members": [{"member": "e⁻ + BMe(OMe)2 → B(OMe)2⁻ + CH3", "ωB97M-V": 4.05, "PBE0-D3(BJ)": 4.06, "r²SCAN-D4": 3.9, "B2GP-PLYP-D3(BJ)": 4.06, "CCSD(T)": 3.99}, {"member": "e⁻ + AlMe(OMe)2 → Al(OMe)2⁻ + CH3", "ωB97M-V": 2.13, "PBE0-D3(BJ)": 2.05, "r²SCAN-D4": 1.99, "B2GP-PLYP-D3(BJ)": 2.14, "CCSD(T)": 2.08}, {"member": "e⁻ + GaMe(OMe)2 → Ga(OMe)2⁻ + CH3", "ωB97M-V": 1.0, "PBE0-D3(BJ)": 1.02, "r²SCAN-D4": 0.87, "B2GP-PLYP-D3(BJ)": 1.06, "CCSD(T)": 1.08}, {"member": "e⁻ + InMe(OMe)2 → In(OMe)2⁻ + CH3", "ωB97M-V": 0.07, "PBE0-D3(BJ)": 0.03, "r²SCAN-D4": -0.17, "B2GP-PLYP-D3(BJ)": -0.02, "CCSD(T)": 0.04}, {"member": "e⁻ + GeMe(OMe)2 → Ge(OMe)2⁻ + CH3", "ωB97M-V": 0.72, "PBE0-D3(BJ)": 0.74, "r²SCAN-D4": 0.61, "B2GP-PLYP-D3(BJ)": 0.75, "CCSD(T)": 0.75}, {"member": "e⁻ + SnMe(OMe)2 → Sn(OMe)2⁻ + CH3", "ωB97M-V": 0.1, "PBE0-D3(BJ)": 0.09, "r²SCAN-D4": -0.02, "B2GP-PLYP-D3(BJ)": 0.04, "CCSD(T)": 0.06}], "agreement": {"margin": 0.05, "all methods": {"on_each_member's_sign": {"agree": 4, "disagree": 1, "too_close_to_tell": 1}, "on_each_pair's_order": {"agree": 14, "disagree": 0, "too_close_to_tell": 1}}, "PBE0-D3(BJ) against ωB97M-V": {"on_each_member's_sign": {"agree": 5, "disagree": 0, "too_close_to_tell": 1}, "on_each_pair's_order": {"agree": 14, "disagree": 0, "too_close_to_tell": 1}, "mean_difference": -0.0133, "mean_absolute_difference_as_percent_of_the_mean_size": 2.2, "mean_absolute_difference_in_changes_between_members_as_percent_of_their_mean_size": 2.7}, "r²SCAN-D4 against ωB97M-V": {"on_each_member's_sign": {"agree": 4, "disagree": 1, "too_close_to_tell": 1}, "on_each_pair's_order": {"agree": 14, "disagree": 0, "too_close_to_tell": 1}, "mean_difference": -0.148, "mean_absolute_difference_as_percent_of_the_mean_size": 11.0, "mean_absolute_difference_in_changes_between_members_as_percent_of_their_mean_size": 2.9}, "B2GP-PLYP-D3(BJ) against ωB97M-V": {"on_each_member's_sign": {"agree": 4, "disagree": 0, "too_close_to_tell": 2}, "on_each_pair's_order": {"agree": 14, "disagree": 0, "too_close_to_tell": 1}, "mean_difference": -0.00667, "mean_absolute_difference_as_percent_of_the_mean_size": 3.2, "mean_absolute_difference_in_changes_between_members_as_percent_of_their_mean_size": 3.9}, "CCSD(T) against ωB97M-V": {"on_each_member's_sign": {"agree": 5, "disagree": 0, "too_close_to_tell": 1}, "on_each_pair's_order": {"agree": 14, "disagree": 0, "too_close_to_tell": 1}, "mean_difference": -0.0117, "mean_absolute_difference_as_percent_of_the_mean_size": 3.6, "mean_absolute_difference_in_changes_between_members_as_percent_of_their_mean_size": 3.6}}}]}